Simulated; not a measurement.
{"formula": "Lu2CdSe4", "space_group": "Fd-3m", "property": "refractive index and optical absorption", "method": {"name": "r²SCAN+rVV10 by independent particles, moved to HSE06's gap, without excitons, local fields, phonons or spin–orbit coupling", "program": "dft", "known_error": "In our tests on 54 crystals with direct gaps over 1.2 eV, it missed the refractive index measured below the gap by 3% on average, while Abbe numbers were about a quarter too high, and absorption near the edge was often only half the measured."}, "notes": ["The onsets share the error of HSE06's gap. In our tests on 150 semiconductors to which it gave 1 to 4 eV, HSE06 missed the measured gap by 0.3 eV on average, and was up to about 1 eV too narrow in ionic ones."], "caution": "Some of these results are doubtful; see the notes after them.", "structure": {"origin_choice": 2, "cell": {"a": 11.498}, "sites": [["Lu", "16c", 0, 0, 0], ["Cd", "8b", 0.375, 0.375, 0.375], ["Se", "32e", 0.2426, 0.2426, 0.2426]], "relaxed_in": "r²SCAN+rVV10", "starting_structure": "a calculated one from the Materials Project"}, "values": {"refractive_index_at_long_wavelengths": 2.53, "electronic_permittivity": 6.4, "refractive_index_at_589_nm": 2.69, "abbe_number": null, "onset_of_direct_absorption_at_1_per_μm_eV": 1.66, "onset_above_band_gap_eV": 0.15, "onset_of_direct_absorption_at_10_per_μm_eV": 3.54, "direct_absorption_at_589_nm_per_μm": 1.2, "efficiency_of_an_ideal_solar_cell_0.5_μm_thick_by_direct_absorption_percent": 21.1}, "ground_state": {"method": "r²SCAN+rVV10", "program": "dft", "energy_above_hull_meV_per_atom": 0, "magnetic_order": "none"}, "notes_on_the_results": {"notes": ["Every transition is moved up by 0.46 eV, which makes the least direct gap 1.51 eV, as in HSE06. That is also its band gap.", "The transition across r²SCAN+rVV10's least direct gap, at Γ, is allowed: its Kane energy 2|p|²/m is 1.77 eV, as a mean over polarisations. That is summed over the 3 transitions within about 0.03 eV of the lowest.", "Up to 9 eV, the mean ε₂, smoothed, has peaks of 0.34 at 1.8 eV, 13 at 4.1 eV and 9.5 at 7.4 eV.", "Light of 589 nm lies above the direct gap, so the index there is the real part of a complex one, which we haven't tested and which can change fast with the wavelength. The index rises by 0.1327 from 656 to 486 nm, for an Abbe number of 12.7, which doesn't count, since the crystal absorbs at or near those wavelengths.", "Sunlight (AM1.5G) offers 28.8 mA/cm² above the band gap of 1.51 eV, of which a film 500 nm thick on a mirror, with no reflection at its front, absorbs 19.1. With only the radiative loss of a perfect absorber with that gap, a film's efficiency would be 21.1%.", "Spin–orbit coupling, which is left out, narrows the least direct gap by 0.17 eV, and may move the onsets by as much. The absorption at 589 nm could then be much stronger.", "The remaining notes are on the crystal's structure and ground state.", "At its size, the gap in r²SCAN+rVV10 is typically 20 to 40% too narrow, by our tests, and can be under half the real one."]}, "run_times": {"this_property": ["HSE06 single point (14 atoms, 4×4×4 k-mesh): 39 s on 16 vCPUs (AMD EPYC).", "r²SCAN+rVV10 single point with independent-particle optics, 2 runs (14 atoms, 4×4×4 k-mesh): 37 s (1 k-point for the optics, 42 empty bands) and 5.2 min (89 empty bands) on 4 vCPUs (AMD EPYC).", "Together these used 34 vCPU-minutes."]}}